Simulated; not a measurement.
{"formula": "LuCo3", "space_group": "R-3m", "property": "relaxed structure and ground state", "method": {"name": "r²SCAN+D4", "program": "dft", "in_general": "The crystal is relaxed with density functional theory in a plane-wave PAW code, using r²SCAN+D4, with spin. That is r²SCAN, a meta-GGA functional, with the D4 correction for dispersion forces. DFT starts from a learned potential's guess (PET-MAD or PET-OMat) where that lies near the starting structure, and from the starting structure too where the guess goes far. A few collinear magnetic orders are tried wherever a moment survives, and the relaxation keeps the starting symmetry unless such an order lowers it. All this is at 0 K, for perfectly ordered crystals, without zero-point energy, spin–orbit coupling or a Hubbard U. D4 adds an attraction between pairs of atoms, whose strength goes by their elements, their numbers of neighbours and their estimated charges, and a term for triples. For many elements the pairs' strength can change abruptly with the number of neighbours, which put steps of up to 40 meV per atom in the energies of their measured crystals as we scaled the cells. Such steps turned up with Be, Na, Mg, K, Ca, Cr, Mn, Fe, Co, Ni, Rb, Sr, Tc, Ru, Pd, In, Sn, Cs, Ba, Eu, Re, Os, Tl and Pb, though seldom with some of them. Smaller ones, of up to about 7 meV per atom, also turned up with some of the other elements, most often Mo and W.", "caveats": ["In our tests, without D4, r²SCAN made most magnetic metals' net moments too large, a few by over half. A weak moment can be several times too large, and even a large one may not be real.", "r²SCAN puts the magnetic metals Cr, Fe and Co too low in energy beside many of their compounds, so one that has been made can seem unstable, most of all where that element is among its competing phases. In our tests, the formation energies of CoSb, Co₂P, Zr₂Co, HfCo₂, FeGe, FeSi and Cr₃Si lay about 0.1 to 0.2 eV per atom above measured ones, but those of Pt's alloys with Cr or Fe (CrPt₃, FePt, FePt₃ and Fe₃Pt) lay about as far below."]}, "notes": ["r²SCAN puts the magnetic metals Cr, Fe and Co too low in energy beside many of their compounds, so one that has been made can seem unstable, most of all where that element is among its competing phases. In our tests, the formation energies of CoSb, Co₂P, Zr₂Co, HfCo₂, FeGe, FeSi and Cr₃Si lay about 0.1 to 0.2 eV per atom above measured ones, but those of Pt's alloys with Cr or Fe (CrPt₃, FePt, FePt₃ and Fe₃Pt) lay about as far below.", "In our tests, without D4, r²SCAN made most magnetic metals' net moments too large, a few by over half. A weak moment can be several times too large, and even a large one may not be real.", "The dispersion term of r²SCAN+D4 can change abruptly with an atom's number of neighbours. As we scaled measured crystals' cells, this put steps of up to 9 meV per atom in the energies of some with Co. We didn't check this crystal or its elements' references for such a step. One could make its cell and energy wrong."], "structure": {"cell": {"a": 4.952, "c": 23.547}, "sites": [["Lu", "3a", 0, 0, 0], ["Lu", "6c", 0, 0, 0.1416], ["Co", "3b", 0, 0, 0.5], ["Co", "6c", 0, 0, 0.3309], ["Co", "18h", 0.1676, 0.8324, 0.251]], "relaxed_in": "r²SCAN+D4", "starting_structure": "a calculated one from the Materials Project", "before_relaxation": {"space_group": "R-3m", "cell": {"a": 4.92, "c": 24.166}, "sites": [["Lu", "3a", 0, 0, 0], ["Lu", "6c", 0, 0, 0.1397], ["Co", "3b", 0, 0, 0.5], ["Co", "6c", 0, 0, 0.3346], ["Co", "18h", 0.1652, 0.8348, 0.2514]]}}, "values": {"volume_Å3_per_atom": 13.89, "density_g_per_cm3": 10.51, "formation_energy_eV_per_atom": -0.151, "band_gap_eV": 0.0, "magnetic_order": "ferromagnetic", "net_spin_moment_μB_per_formula_unit": 4.22, "largest_atomic_spin_moment_μB": 1.84}, "notes_on_the_results": {"notes": ["Relaxed LuCo₃: space group R-3m, 12 atoms in the primitive cell, 13.89 Å³ per atom, 10.51 g/cm³", "Neighbours: Lu1 has 18 Co (6 at 2.86 and 12 at 3.15 Å) and 2 Lu at 3.33 Å. Lu2 has 12 Co (6 at 2.84, 3 at 2.92 and 3 at 2.95 Å) and 4 Lu (3 at 3.09 and 1 at 3.33 Å). Co1 has 6 Co at 2.44 Å and 6 Lu at 2.92 Å [icosahedron]. Co2 has 9 Co (3 at 2.37, 3 at 2.45 and 3 at 2.86 Å) and 3 Lu at 2.86 Å. Co3 has 7 Co at 2.37 to 2.49 Å and 5 Lu (2 at 2.84, 1 at 2.95 and 2 at 3.15 Å) [icosahedron].", "Formation energy: −0.151 eV per atom, from hcp Lu (space group P6_3/mmc, ferromagnetic in r²SCAN+D4, unlike the real metal; the moments lower it by about 25 meV per atom) and ferromagnetic fcc Co (space group Fm-3m; r²SCAN+D4 puts this form 26 meV per atom lower than hcp Co).", "Magnetism: ferromagnetic, with a net moment of 4.22 μB per formula unit (μ₀M = 0.884 T). The moments within atomic spheres, whose radii are about 0.4 of each atom's shortest bond and so grow with it, are Lu1 −0.21, Lu2 −0.25, Co1 1.77, Co2 1.84, Co3 1.67 μB.", "This is the lowest state found from 14 collinear starts. On the structure relaxed from parallel spins, rougher runs with fewer k-points give the states these energies in meV per Co, by the share of pairs that are opposed: parallel, 0; none of Co2–Co3 at 2.37 Å, none of Co1–Co3 at 2.44 Å, all of Co2–Co3 at 2.45 Å and all of Co1–Co2 at 3.98 Å, +77; 1/3 of Co2–Co3 at 2.37 Å, none of Co1–Co3 at 2.44 Å, none of Co2–Co3 at 2.45 Å and none of Co1–Co2 at 3.98 Å, +91; all of Co2–Co3 at 2.37 Å, none of Co1–Co3 at 2.44 Å, none of Co2–Co3 at 2.45 Å and none of Co1–Co2 at 3.98 Å, +125. With each relaxed and with the full k-points, the best other state lies 68 meV per Co higher. The list leaves out further states, from +106 up.", "Band gap (r²SCAN+D4): none, so it is a metal. The density of states at the Fermi level, averaged over about 0.1 eV, is 1.02 per eV per atom. Its spin polarisation is 63%, in favour of the minority spin."]}, "run_times": {"this_calculation": ["r²SCAN+D4 single point, 4 runs (12 atoms): from 21 s (64 k-points, spin-polarised) to 86 s (196 k-points, spin-polarised, light settings) on 4 vCPUs (Intel Xeon), summing to 3.5 min.", "r²SCAN+D4 single point, 5 runs (spin-polarised): from 16 s (24 atoms, 98 k-points, light settings) to 66 s (12 atoms, 500 k-points) on 16 vCPUs (Intel Xeon), summing to 3.5 min.", "r²SCAN+D4 relaxation (12 atoms, 256 k-points, spin-polarised, 9 steps): 3.2 min on 16 vCPUs (Intel Xeon).", "r²SCAN+D4 single point, 4 runs (12 atoms, spin-polarised, light settings): from 78 s (196 k-points) to 2.7 min (256 k-points) on 4 vCPUs (Intel Xeon), summing to 8.5 min.", "r²SCAN+D4 single point, 6 runs (spin-polarised): from 45 s (12 atoms, 500 k-points) to 2.2 min (12 atoms, 196 k-points, light settings) on 16 vCPUs (Intel Xeon), summing to 8.4 min.", "r²SCAN+D4 relaxation, 4 runs (spin-polarised): from 25 s (12 atoms, 256 k-points, 2 steps) to 82 s (12 atoms, 256 k-points, 13 steps) on 16 vCPUs (Intel Xeon), summing to 3.0 min.", "r²SCAN+D4 single point with band energies (12 atoms, 500 k-points, bands at 150 k-points, spin-polarised): 1.7 min on 16 vCPUs (Intel Xeon).", "Together these used 6.1 vCPU-hours."]}}